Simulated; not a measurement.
{"formula": "Gd3Ni7B2", "space_group": "P6_3/mmc", "property": "relaxed structure and formation energy", "method": {"name": "r²SCAN", "program": "dft", "known_error": "On alloys and other crystals with few anions or none in our tests, it missed measured formation enthalpies by 0.05 eV per atom and volumes by 1.5% on average. Its competing phases and elements may have used any of our builds. Put on one zero, their energies agreed within 0.13 meV per atom in nine of ten, but about one magnetic run in fifty ended in another state."}, "notes": ["A learned potential took the relaxation's first steps, and DFT finished it. No distortion of lower symmetry was looked for, except any that an order of spins or orbitals brings, so the crystal may be unstable against one.", "The hull is built from a list of measured and predicted phases of these elements, in the same method. Most of those were relaxed by a learned potential and then loosely by DFT, which in a few left the potential's cell as it was.", "In our tests the cohesive energies of 22 transition metals missed by 0.4 eV per atom on average, and a compound carries its elements' errors in proportion.", "The states at the Fermi level are averaged over about 0.1 eV.", "A label such as Gd1 counts that element's sites, in the structure's order.", "Our list of phases has no other structure of this formula, so none was compared.", "r²SCAN can choose the wrong magnetic order in a metal."], "caution": "Some of these results are doubtful; see the notes after them.", "values": {"formation_energy_eV_per_atom": -0.441, "energy_above_hull_meV_per_atom": 0, "cohesive_energy_eV_per_atom": 5.19, "band_gap_eV": 0.0, "states_at_fermi_level_per_eV_per_atom": 0.42, "unenhanced_sommerfeld_coefficient_mJ_per_K2_per_mol_of_atoms": 1.0, "density_g_per_cm3": 9.44, "volume_Å3_per_atom": 13.25, "magnetic_order": "ferrimagnetic", "kind_of_order_is_decided_in_this_method": false, "net_moment_μB_per_formula_unit": 7.18, "dimensions_of_bonding": 3, "is_polar": false, "nearest_neighbours_Å": {"Ni–B": 2.03, "Ni–Ni": 2.52, "Gd–Ni": 2.91}, "neighbours": {"Gd1": "12 Ni at 2.91 Å, 6 B at 2.93 Å and 2 Gd at 3.11 Å", "Gd2": "12 Ni (3 at 2.97, 3 at 2.98 and 6 at 3.05 Å) and 4 Gd (3 at 3.07 and 1 at 3.11 Å)", "Ni1": "6 Ni at 2.58 Å and 6 Gd at 2.97 Å [icosahedron]", "Ni2": "2 B at 2.03 and 2.05 Å (92° apart), 6 Ni at 2.52 to 2.84 Å and 5 Gd (2 at 2.91, 1 at 2.98 and 2 at 3.05 Å)", "B1": "6 Ni at 2.03 Å and 3 Gd at 2.93 Å [BNi₆Gd₃ tricapped trigonal prism]", "B2": "6 Ni at 2.05 Å and 3 Gd at 2.93 Å [BNi₆Gd₃ tricapped trigonal prism]"}, "lowest_mixture_of_other_formulas": [{"formula": "GdNi4B", "space_group": "P6/mmm", "share_of_atoms": 0.6, "formation_energy_eV_per_atom": -0.437, "structure_is_from": "the Materials Project"}, {"formula": "GdNi", "space_group": "Cmcm", "share_of_atoms": 0.233, "formation_energy_eV_per_atom": -0.315, "structure_is_from": "the Materials Project"}, {"formula": "GdNi2B2", "space_group": "C2/c", "share_of_atoms": 0.167, "formation_energy_eV_per_atom": -0.549, "structure_is_by_analogy": true}], "energy_above_that_mixture_meV_per_atom": -14}, "measured": ["Measured: saturation moment per atom 1.74 μB (4.2 K, at 7 T)."], "structure": {"cell": {"a": 5.083, "c": 14.214}, "sites": [["Gd", "2c", "1/3", "2/3", 0.25], ["Gd", "4f", "1/3", "2/3", 0.0315], ["Ni", "2a", 0, 0, 0], ["Ni", "12k", 0.1652, 0.3304, 0.6503], ["B", "2b", 0, 0, 0.25], ["B", "2d", "1/3", "2/3", 0.75]], "relaxed_in": "r²SCAN", "before_relaxation": {"source": "a calculated one from the Materials Project", "space_group": "P6_3/mmc", "cell": {"a": 5.118, "c": 14.338}, "sites": [["Gd", "2c", "1/3", "2/3", 0.25], ["Gd", "4f", "1/3", "2/3", 0.0311], ["Ni", "2a", 0, 0, 0], ["Ni", "12k", 0.1655, 0.331, 0.65], ["B", "2b", 0, 0, 0.25], ["B", "2d", "1/3", "2/3", 0.75]]}}, "notes_on_the_results": {"notes": ["The formation energy is relative to ferromagnetic hcp Gd, ferromagnetic fcc Ni and α-rhombohedral B.", "The relaxed crystal is itself among the listed phases, one from the Materials Project, and the Materials Project or the COD lists a sample in its space group.", "The magnetic order is undecided, since the lowest states are too close to rank with confidence."]}, "run_times": {"relaxation_and_ground_state": ["The learned potential PET-OMat, first guess at the structure, which DFT may not use (24 atoms): 8 s on 4 vCPUs (Intel Xeon).", "r²SCAN single point, 13 runs (spin-polarised): from 21 s (24 atoms, 50 k-points) to 11 min (48 atoms, 96 k-points, light settings) on 4 vCPUs, summing to 34 min.", "r²SCAN single point, 4 runs (spin-polarised): from 16 s (24 atoms, 192 k-points, light settings) to 81 s (48 atoms, 96 k-points, light settings) on 16 vCPUs, summing to 2.3 min.", "r²SCAN single point, 3 runs (spin-polarised): from 4 s (24 atoms, 192 k-points, light settings) to 4 s (48 atoms, 96 k-points, light settings) on one H100 GPU, summing to 12 s.", "r²SCAN relaxation (24 atoms, 192 k-points, spin-polarised, 5 steps): 80 s on 4 vCPUs (Intel Xeon 6975P-C).", "r²SCAN single point with band energies (24 atoms, 400 k-points, bands at 122 k-points, spin-polarised): 5 s on one H100 GPU.", "Together these used 3.0 vCPU-hours and 17 s of an H100."]}}